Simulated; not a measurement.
{"formula": "RbMgMnTe3", "space_group": "P2_1/m", "property": "band gap", "method": {"name": "HSE06, without phonons or spin–orbit coupling", "program": "dft", "known_error": "In our tests on eight chalcogenides of divalent manganese, HSE06 missed the measured gap by 0.3 eV on average, and was about 1 eV too narrow in the one oxide."}, "notes": ["Whether the gap is direct is judged in the zone of the magnetic cell, which is twice as large as the crystal's primitive cell and folds its bands.", "HSE06 can hold up moments and open a false gap in a compound that is really a metal, as many with one d electron or a mixed valence are.", "HSE06 with spin–orbit coupling isn't set up here for magnets.", "Spin–orbit coupling, which is left out, may change this gap.", "The remaining notes are on the crystal's structure and ground state.", "r²SCAN+rVV10 can choose the wrong magnetic order, or give one to a crystal that really has none."], "caution": "The crystal's structure or ground state is in some doubt; see the notes after the results.", "values": {"band_gap_eV": 0.4, "gap_type": "indirect", "least_direct_gap_eV": 0.77, "band_gap_with_spin_orbit_eV": null}, "structure": {"cell": {"a": 8.269, "b": 4.158, "c": 12.319, "beta": 107.17}, "sites": [["Rb", "2e", 0.0204, 0.25, 0.3047], ["Mg", "2e", 0.5064, 0.25, 0.6114], ["Mn", "2e", 0.465, 0.25, 0.1154], ["Te", "2e", 0.3158, 0.25, 0.8776], ["Te", "2e", 0.7218, 0.25, 0.8364], ["Te", "2e", 0.7158, 0.25, 0.4646]], "relaxed_in": "r²SCAN+rVV10", "starting_structure": "a calculated one from the Alexandria database"}, "ground_state": {"method": "r²SCAN+rVV10", "program": "dft", "energy_above_hull_meV_per_atom": 72, "band_gap_eV": 0.33, "band_gap_with_spin_orbit_eV": 0.22, "magnetic_order": "antiferromagnetic"}, "notes_on_the_results": {"notes": ["The remaining notes are on the crystal's structure and ground state.", "The ground state's band edges weren't searched for again with spin–orbit coupling, so its gap with that may be too wide."]}, "run_times": {"this_property": ["HSE06 single point with band energies, 2 runs (24 atoms, 15 k-points, bands at 10 k-points, spin-polarised): 51 to 55 s each on 32 vCPUs (AMD EPYC).", "PBEsol+U single point, 2 runs (24 atoms, 4 k-points, spin-polarised): 7 to 8 s each on 4 vCPUs (AMD EPYC).", "PBEsol+U search for the lowest filling of the orbitals (24 atoms, 4 k-points, spin-polarised, light settings): 9 s on 4 vCPUs (AMD EPYC).", "Together these used 58 vCPU-minutes."]}}